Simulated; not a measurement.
{"subject": "Diffusion of one In adatom on Rh(110)", "series": ["Adatoms on Rh(110), in which the adatom changes", "In adatoms on metals' fcc (110) faces, in which the substrate's metal changes"], "substrate": "The cell has Rh₈₄ and one adatom, in 10.69 × 11.34 Å at 90°, and is 23.5 Å high. It was cut from the fcc crystal (a = 3.780 Å in PBEsol), with close-packed rows along x, and its lowest 36 atoms are held. The clean slab was relaxed in each semilocal method, also from one random shake, which found nothing lower by over 0.02 eV. No other reconstruction was tried, whatever the real face does.", "method": {"PBEsol": "Plane-wave PAW in the DFT code, with a cutoff of 420 eV (the middle of a smooth one), 3 × 3 k-points centred on Γ, Gaussian smearing of 0.15 eV extrapolated to zero, and a dipole correction. Sites and saddles were run without spin, unless a test of each found a lower magnetic state. Each site and saddle is converged to 0.03 eV/Å on DFT's own forces, and each saddle's DFT curvature along its path is negative or nearly zero, unless a doubt says otherwise. Forces had an SCF tolerance of 1e-6 eV an atom, which is looser than the default. Each energy had the default, and the program's search for lower electronic states. In a magnetic slab that search keeps the order of the slab's moments.", "r²SCAN+rVV10": "Converged in the same way at its own lattice constant (+0.2%), with a cutoff of 450 eV. Its points began at PBEsol's, and it had no search of its own for other sites or paths.", "RPBE": "Converged in the same way at its own lattice constant (+1.9%), with a cutoff of 420 eV. Its points began at PBEsol's, and it had no search of its own for other sites or paths.", "search": "The learned potential PET-MAD-S v1.6.0, corrected to this case's 22 PBEsol points, proposed the structures. From 7 unlike places it found 1 site and traced 2 paths between sites, and 2 exchanges with one surface atom, of which DFT followed the lowest if it came within about 0.6 eV of the hops. Every energy here is DFT's, but which sites a saddle joins, and the stability of each point in other directions, rest on that corrected potential.", "left_out": "The energies have no zero-point or thermal part, and no spin–orbit coupling. The cell is neutral, and the surface has no defects but those named."}, "known_errors": ["Against 87 measured barriers on flat faces, mostly of metals, r²SCAN+rVV10's median error is 26% (0.08 eV), more often too high than too low, which misses our mark of 20%. Between cases that share an adatom or a substrate and differ by over 0.1 eV, it has the right order in 169 of 186 pairs, with a mean error of 47% of the mean difference. The measurements have errors too, and those of different laboratories sometimes differ severalfold. On the 67 that all three have, the median errors are 25% in r²SCAN+rVV10, 26% in PBEsol and 19% in RPBE.", "Against 26 measured adsorption energies of metal atoms, nearly all on metals, r²SCAN+rVV10's median error is 26% (0.53 eV; always guessing the measured median gives 15%), and it binds too strongly in 21. That misses our mark of 10%.", "A harder search from other starts, begun on another potential, was made for 24 random cases of this sort. It changed none of 31 barriers by over 0.03 eV, and 2 more had a value in only one of the searches. Rearranged structures are only met by chance, and it met one over 0.1 eV below the usual search's lowest in 1 of those cases. In one its lowest site was 1.6 eV (20%) higher.", "In 15 random cases on flat metals, two more layers with a finer k-mesh and more vacuum changed barriers by a mean of 0.01 eV (2% of their mean size) and at most 0.03 eV, and adsorption energies by a mean of 0.04 eV (1% or less of their mean size) and at most 0.14 eV. In 1 case the larger cell gave no barrier. In one more the two cells' lowest sites were unlike structures, 2.8 eV apart.", "In 11 random cases on flat metals, a wider cell changed barriers by a mean of 0.01 eV (3% of their mean size) and at most 0.07 eV, and adsorption energies by a mean of 0.04 eV (1% of their mean size) and at most 0.11 eV. In one more the two cells' lowest sites were unlike structures, 1.1 eV apart."], "meanings": "An adsorption energy is from the clean slab and the free atom, and is negative where the atom binds. A barrier for hopping is the highest saddle on the lowest route that was found from the adatom's lowest site to a copy of it, less that site's energy. A structure counts as rearranged, and not as a site, if an atom of the slab has left its place, or if the adatom lies over 2 Å below where it would touch the slab from above (by covalent radii). In an exchange the adatom takes a surface atom's place, and that atom becomes the adatom. Its barrier also counts from the lowest site.", "doubts": ["Some of these results are doubtful; see the notes after them."], "energies_eV": {"barrier for hopping, in the easiest direction": {"PBEsol": 0.358, "r²SCAN+rVV10": 0.304, "RPBE": 0.272}, "barrier for hopping, in any other direction": {"PBEsol": 1.083, "r²SCAN+rVV10": 1.037, "RPBE": 0.798}, "barrier for exchange with a surface atom": {"PBEsol": 0.909, "r²SCAN+rVV10": 0.717, "RPBE": 0.782}, "adsorption energy": {"PBEsol": -4.391, "r²SCAN+rVV10": -4.286, "RPBE": -3.37}}, "agreement_between_methods": ["The barrier for hopping spans 0.086 eV among these 3 methods, or 28% of their mean size.", "The adsorption energy spans 1.021 eV among these 3 methods, or 25% of their mean size.", "Of the easiest hop and exchange, the easiest hop is lower in PBEsol, r²SCAN+rVV10 and RPBE.", "They agree on the sign of each energy that more than one of them gives."], "rates_per_second": {"about": "At 25, 100, 250 and 400 °C, for crossing one copy of that saddle from the site that its barrier counts from, by transition-state theory with no tunnelling or recrossing. Every method takes PBEsol's prefactors, which treat the adatom alone, on a held slab, as a quantum harmonic oscillator. The prefactors haven't been checked against measurements, and an error of 0.1 eV in a barrier changes a rate 49-fold at 25 °C and 5.6-fold at 400 °C.", "hopping, in the easiest direction": {"prefactor": "1.7e12, 1.7e12, 1.7e12, 1.7e12 (from vibrations of 2.0, 3.4 and 3.9 THz at the site, and 3.6 and 4.3 THz across the saddle)", "PBEsol": "1.5e6, 2.5e7, 6.0e8, 3.5e9", "r²SCAN+rVV10": "1.2e7, 1.3e8, 2.0e9, 9.0e9", "RPBE": "4.3e7, 3.6e8, 4.1e9, 1.6e10", "fastest_over_slowest": "28, 15, 6.7, 4.4"}, "hopping, in any other direction": {"prefactor": "3.1e12, 3.1e12, 3.1e12, 3.1e12 (from vibrations of 2.0, 3.4 and 3.9 THz at the site, and 2.2 and 3.9 THz across the saddle)", "PBEsol": "1.5e-6, 7.2e-3, 1.1e2, 2.4e4", "r²SCAN+rVV10": "9.1e-6, 3.0e-2, 3.1e2, 5.3e4", "RPBE": "1.0e-1, 5.1e1, 6.3e4, 3.2e6", "fastest_over_slowest": "6.6e4, 7.1e3, 5.6e2, 1.4e2"}, "exchange with a surface atom": {"prefactor": "1.7e12, 1.7e12, 1.7e12, 1.7e12 (assumed to be that for hopping in the easiest direction, so these rates may be tenfold off or more)", "PBEsol": "7.3e-4, 8.9e-1, 3.0e3, 2.7e5", "r²SCAN+rVV10": "1.3e0, 3.5e2, 2.1e5, 7.3e6", "RPBE": "1.0e-1, 4.6e1, 5.0e4, 2.4e6", "fastest_over_slowest": "1.8e3, 3.9e2, 71, 27"}}, "routes_in_PBEsol": {"barrier for hopping, in the easiest direction": "The route runs along the close-packed rows. On the corrected potential the route has 1 move, of 2.7 Å, and advances by (-2.7, 0.0) Å.", "barrier for hopping, in any other direction": "The route runs across the close-packed rows. On the corrected potential the route has 1 move, of 3.8 Å, and advances by (0.0, -3.8) Å.", "barrier for exchange with a surface atom": "On the corrected potential the Rh atom that is pushed out ends 4.8 Å from where the adatom was, across the close-packed rows."}, "sites_and_saddles_in_PBEsol": {"lowest site": {"place": "a hollow of the trough", "nearest_neighbours_A": "1 Rh at 2.72, 2 Rh at 2.75, 2 Rh at 2.76", "height_over_the_clean_slab's_outermost_atom_A": 1.48, "most_displaced_atom_of_the_slab": "Rh, by 0.05 Å", "adatom's_Bader_charge_e": 0.43, "adatom's_Hirshfeld_moment_muB": 0.0, "change_in_the_work_function_eV": -0.1, "atoms_around_the_adatom_A": "In 0.00 0.00 0.00; Rh 0.00 0.00 -2.72; Rh -1.35 1.92 -1.45; Rh -1.35 -1.92 -1.45; Rh 1.36 1.92 -1.45; Rh 1.36 -1.92 -1.45; Rh -2.68 0.00 -2.66; Rh 2.68 0.00 -2.66"}, "saddle of the hop in the easiest direction": {"energy_over_the_lowest_site_eV": 0.358, "place": "a long bridge, in the trough", "nearest_neighbours_A": "2 Rh at 2.57, 2 Rh at 3.04", "height_over_the_clean_slab's_outermost_atom_A": 1.58, "most_displaced_atom_of_the_slab": "Rh, by 0.14 Å", "adatom's_Bader_charge_e": 0.47, "adatom's_Hirshfeld_moment_muB": 0.0, "change_in_the_work_function_eV": -0.16, "adatom's_rough_share_of_the_motion_along_the_path": 0.98, "atoms_around_the_adatom_A": "In 0.00 0.00 0.00; Rh 0.00 2.03 -1.57; Rh 0.00 -2.03 -1.57; Rh -1.33 0.00 -2.73; Rh 1.33 0.00 -2.73; Rh -2.68 1.91 -1.56; Rh -2.68 -1.91 -1.56; Rh 2.68 1.91 -1.56; Rh 2.68 -1.91 -1.56"}, "saddle of the hop in another direction": {"energy_over_the_lowest_site_eV": 1.083, "place": "a short bridge, on a row", "nearest_neighbours_A": "2 Rh at 2.62", "height_over_the_clean_slab's_outermost_atom_A": 2.25, "most_displaced_atom_of_the_slab": "Rh, by 0.07 Å", "adatom's_Bader_charge_e": 0.43, "adatom's_Hirshfeld_moment_muB": 0.0, "change_in_the_work_function_eV": -0.3, "adatom's_rough_share_of_the_motion_along_the_path": 0.99, "atoms_around_the_adatom_A": "In 0.00 0.00 0.00; Rh -1.40 0.00 -2.22; Rh 1.40 0.00 -2.22; Rh 0.00 1.87 -3.43; Rh 0.00 -1.88 -3.43; Rh -1.33 3.77 -2.24; Rh 1.34 3.77 -2.24; Rh -1.33 -3.78 -2.24; Rh 1.34 -3.78 -2.24; Rh -4.02 0.00 -2.25; Rh 4.02 0.00 -2.25"}, "saddle of the exchange": {"energy_over_the_lowest_site_eV": 0.909, "nearest_neighbours_A": "1 Rh at 2.57, 1 Rh at 2.61, 1 Rh at 2.79, 1 Rh at 2.81", "height_over_the_clean_slab's_outermost_atom_A": 1.19, "most_displaced_atom_of_the_slab": "Rh, by 1.09 Å, with its neighbours 1 Rh at 2.47, 1 Rh at 2.48, 1 In at 2.57, 1 Rh at 2.79, 1 Rh at 2.80, 1 Rh at 2.82 Å", "adatom's_Bader_charge_e": 0.47, "adatom's_Hirshfeld_moment_muB": 0.0, "change_in_the_work_function_eV": -0.04, "adatom's_rough_share_of_the_motion_along_the_path": 0.2, "atoms_around_the_adatom_A": "In 0.00 0.00 0.00; Rh -0.03 -2.48 -0.67; Rh -0.03 2.34 -1.16; Rh 1.33 0.37 -2.42; Rh -1.38 0.37 -2.41; Rh 2.56 -1.56 -1.16; Rh -2.62 -1.56 -1.16; Rh 2.65 2.27 -1.17; Rh -2.71 2.27 -1.17; Rh -0.03 -1.53 -3.72"}, "end of the exchange": {"nearest_neighbours_A": "1 Rh at 2.70, 1 Rh at 2.72, 1 Rh at 2.78, 2 Rh at 2.83, 1 Rh at 2.84, 1 Rh at 2.90, 1 Rh at 2.99", "height_over_the_clean_slab's_outermost_atom_A": 0.43, "most_displaced_atom_of_the_slab": "Rh, by 2.81 Å, with its neighbours 1 Rh at 2.49, 1 Rh at 2.50, 1 Rh at 2.55, 1 In at 2.70, 1 Rh at 2.75 Å", "place": "in the place of the atom that it pushed out", "adatom's_Bader_charge_e": 0.58, "adatom's_Hirshfeld_moment_muB": 0.0, "change_in_the_work_function_eV": -0.11, "atoms_around_the_adatom_A": "In 0.00 0.00 0.00; Rh -1.70 -1.92 0.85; Rh 2.69 -0.03 -0.41; Rh 1.27 1.86 -1.63; Rh 1.28 -1.90 -1.65; Rh -1.42 1.84 -1.61; Rh -2.81 -0.06 -0.37; Rh -1.41 -1.90 -1.68; Rh -0.08 -0.03 -2.99; Rh -0.08 -3.76 -0.39; Rh -0.08 3.76 -0.43; Rh 2.60 -0.02 -2.99; Rh -2.75 -0.02 -3.01"}}, "clean_surface": {"work_function_eV": {"PBEsol": 4.78, "r²SCAN+rVV10": 4.71, "RPBE": 4.5}, "top_layer's_d_band_centre_from_the_Fermi_level_eV": {"PBEsol": {"Rh": -1.75}}, "largest_Hirshfeld_moment_of_an_atom_muB": {"PBEsol": 0.0, "r²SCAN+rVV10": 0.97, "RPBE": 0.0}}, "free_atom": {"moment_muB": {"PBEsol": 1.0, "r²SCAN+rVV10": 1.0, "RPBE": 1.0}}, "notes_on_the_results": {"doubts": ["The clean slab is magnetic in r²SCAN+rVV10 (up to 0.97 μB on an atom), but not in PBEsol and RPBE. That magnetism may be an error of the functional, which its values then carry."]}, "run_times": ["r²SCAN+rVV10 relaxation of a bulk metal in the DFT code (1 atoms): 9 s on 8 vCPUs (AMD EPYC).", "r²SCAN+rVV10 relaxation of a clean slab (84 atoms): 2,043 s on 16 vCPUs (AMD EPYC).", "PBEsol relaxation of a bulk metal in the DFT code (1 atoms): 8 s on 8 vCPUs (AMD EPYC).", "PBEsol relaxation of a clean slab, 2 runs (84 atoms): 88 to 456 s each on 16 vCPUs (AMD EPYC).", "search for sites and paths on the learned potential PET-MAD-S v1.6.0 (85 atoms): 180 s on 8 vCPUs (AMD EPYC).", "PBEsol single points that steer the search in the DFT code, 3 runs (85 atoms): 17 to 22 s each on one H100.", "search for sites and paths on the learned potential PET-MAD-S v1.6.0, corrected to the DFT points so far, 4 runs (85 atoms): 166 to 317 s each on 8 vCPUs (AMD EPYC, Intel Xeon).", "PBEsol points that settle a minimum, and its search for lower states, in the DFT code, 2 runs (85 atoms): 35 to 38 s each on one H100.", "PBEsol points that settle a saddle, and its search for lower states, in the DFT code, 4 runs (85 atoms): 37 to 51 s each on one H100.", "PBEsol single point of a clean slab, with the search for lower states, in the DFT code (84 atoms): 378 s on 16 vCPUs (AMD EPYC).", "PBEsol states of a free atom in the DFT code (1 atoms): 49 s on 8 vCPUs (AMD EPYC).", "PBEsol single points for the adatom's vibrations in the DFT code, 3 runs (85 atoms): 18 to 48 s each on one H100.", "r²SCAN+rVV10 single point of a clean slab, with the search for lower states, in the DFT code (84 atoms): 506 s on 16 vCPUs (AMD EPYC).", "r²SCAN+rVV10 states of a free atom in the DFT code (1 atoms): 169 s on 8 vCPUs (AMD EPYC).", "r²SCAN+rVV10 points that settle a minimum, and its search for lower states, in the DFT code (85 atoms): 43 s on one H100.", "r²SCAN+rVV10 points that settle a saddle, and its search for lower states, in the DFT code, 4 runs (85 atoms): 48 to 71 s each on one H100.", "RPBE relaxation of a bulk metal in the DFT code (1 atoms): 8 s on 8 vCPUs (AMD EPYC).", "RPBE relaxation of a clean slab, 2 runs (84 atoms): 84 to 387 s each on 16 vCPUs (AMD EPYC).", "RPBE single point of a clean slab, with the search for lower states, in the DFT code (84 atoms): 395 s on 16 vCPUs (AMD EPYC).", "RPBE states of a free atom in the DFT code (1 atoms): 86 s on 8 vCPUs (AMD EPYC).", "RPBE points that settle a minimum, and its search for lower states, in the DFT code (85 atoms): 35 s on one H100.", "RPBE points that settle a saddle, and its search for lower states, in the DFT code, 4 runs (85 atoms): 37 to 45 s each on one H100."]}